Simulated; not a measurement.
{"material": "A free film of monoclinic (P2₁/c) ZrO2 with (010) faces, 4 layers of cations thick, at its crystal's own lattice, bare", "series": ["A free film of ZrO2 with faces that come from the fluorite cube's {100}, 4 layers of cations thick, at its crystal's own lattice, bare. What changes is the phase and its face.", "A free film of monoclinic (P2₁/c) ZrO2 with (010) faces, at its crystal's own lattice, bare. What changes is the thickness.", "A free film of a compound in the phase monoclinic (P2₁/c) with (010) faces, 4 layers of cations thick, at its crystal's own lattice, bare. What changes is the compound."], "method": "Plane-wave PAW DFT in VASP 6.6.1, with static nuclei and a 600 eV cutoff, on a neutral periodic film of Zr8O16 with 14 Å of vacuum and a dipole correction. It was cut from the crystal's r²SCAN+rVV10 structure (indexed on a cell of 5.130, 5.234 and 5.291 Å at 90.0°, 99.1° and 90.0°), with a face of 5.130 × 5.291 Å at 80.9°. Energies are on a 2×2 k-mesh that is shifted off Γ. Levels are on a 2×2 one with Γ, which can miss a band's edge, and so are HSE06's energies, as differences from r²SCAN+rVV10's. One-shot HSE06 is HSE06's energy and levels on r²SCAN+rVV10's orbitals, without self-consistency. There is no vibrational energy, substrate or electrode. The learned potential PET-MAD, with an electrostatic term of ours, relaxed 164 arrangements of a face on 1 cut between the layers of cations, with the inside held, and then 20 whole films. It also relaxed 13 starts made from the forms that like films take at another thickness or strain, in a smaller cell or in a like compound. With steps from PET-MAD, r²SCAN+rVV10 relaxed 5 structures, and this is the lowest. The others ended +0.00, +0.00, +1.96 and +1.96 eV from it. No larger cell was searched, and no other phase unless this film or a like one fell into it. Every atom was free, with no symmetry. The other functionals' values are single points on that structure and on its crystal's. By our own marks, a film keeps its phase if at most a twentieth of its middle layers' bonds break, as few are new, and as vectors they lie within 0.42 Å of the crystal's on average. A bond that moves by over 1.2 Å counts as broken.", "known_errors": ["r²SCAN+rVV10's bare surface energies, as means over Wulff shapes, against 17 measured on oxides, nearly all by calorimetry on powders: 28% off on average (our mark is 25%), and 7 are too large in size; the changes between them are 79% off (mark 50%), and 37 of 49 go the right way. This missed our marks. The measurements disagree too: monoclinic ZrO2 has 3.45 J/m² by its heat of solution (Radha et al., 2009), and 1.93 by that of adsorbing water (Drazin and Castro, 2015).", "r²SCAN+rVV10's shifts of the outer atoms, against 18 from diffraction on TiO2, Al2O3, MgO and ZnO: 64% off on average (our mark is 40%), and 12 are too large in size; 16 of 18 have the right sign. This missed our marks.", "The crystals' ionisation energies in HSE06, one-shot or self-consistent, against 9 from photoemission on oxides and GaN: 7% off on average (our mark is 10%), and 3 are too large in size; the changes between them are 71% off (mark 50%), and 24 of 27 go the right way. This missed our marks.", "A search with twice the effort, from another seed, found a lower form, by over 0.02 J/m², in 0 of 40 bare films that keep their phase. The largest gain was 0.00 J/m², or 0% of their mean surface energy.", "The records give the forms so found, but a film with no such start may have missed as much.", "In PBEsol, Quantum ESPRESSO's energies for each area differ from VASP's by 1.1% on average, in 82 of our bare films.", "On average over the 319 of our bare ZrO2 films that had both, one-shot HSE06 differs from self-consistent HSE06 by 0.2% in the energy for each area, +0.05 eV (+0.6%) in the ionisation energy and +0.12 eV (+2.4%) in the gap."], "doubts": ["Some of these results are doubtful; see the notes after them."], "thickness_at_the_crystal's_density_nm": 1.05, "r²SCAN+rVV10_phase": "Of the 42 bonds that its middle has as cut, it has broken 10, and it has made 4 new. As vectors they lie 0.80 Å from the crystal's. The coordination there is 6.2. So it has left its phase, as it was cut. Of the compound's crystals that we calculated, each turned and strained to fit, the nearest to its middle is tetragonal (P4₂/nmc), with the atoms a root-mean-square 0.24 Å off, and the next is cubic P-43m (the rhombohedral R3m phase before any strain), at 0.33 Å. That is no close fit.", "energies": {"about": "The film's energy over that of its crystal, for the area of its two faces, so it's their mean.", "excess_energy_J_per_m2": {"r²SCAN+rVV10": 1.397, "r²SCAN": 1.18, "PBEsol": 1.147, "LDA": 1.414, "one-shot HSE06": 1.091, "HSE06": 1.093, "spread_as_percent_of_the_main_value": 23}, "the_compound's_usual_phase": "monoclinic (P2₁/c)", "the_film's_energy_over_that_phase's_crystal_meV_per_cation": {"r²SCAN+rVV10": 584.3, "r²SCAN": 493.5, "PBEsol": 479.8, "LDA": 591.3, "one-shot HSE06": 456.2, "HSE06": 456.9}}, "r²SCAN+rVV10_stress": {"about": "The film's stress beyond its crystal's, as the mean of its two faces. It's positive where a face would shrink, and x is along the cell's first axis.", "excess_stress_N_per_m": {"xx": 2.03, "yy": 5.69, "xy": 0.69}}, "levels_eV": {"the_top's_vacuum_over_the_bottom's": {"r²SCAN+rVV10": 0.0, "r²SCAN": 0.0, "PBEsol": 0.0, "LDA": 0.0, "HSE06": 0.0}, "about_the_edges": "Against the vacuum beside each face. The film's own edges are its last filled and first empty levels, wherever in the film they lie. The levels' k-mesh misses the film's lowest empty level, so its electron affinity and gap aren't given.", "the_film's_own_edges": {"r²SCAN+rVV10": {"top": {"ionisation_energy": 8.31}, "bottom": {"ionisation_energy": 8.3}}, "one-shot HSE06": {"top": {"ionisation_energy": 9.08}, "bottom": {"ionisation_energy": 9.08}}, "HSE06": {"top": {"ionisation_energy": 9.07}, "bottom": {"ionisation_energy": 9.07}}}}, "r²SCAN+rVV10_structure": {"about": "Coordinations are Hoppe's effective ones, with their weighted bond lengths. An anion's charge is Bader's, with its hydrogens'. A face's anions are those down to 1.2 Å under its outer layer of cations.", "space_group_within_0.05_A": "Pc", "its_cut_leaves_two_like_faces": true, "the_crystal": {"coordination": 6.7, "bond_A": 2.143, "bader_charge_e": 2.67, "anions": ["4 O on 3 cations at 2.10 Å, -1.31 e", "4 O on 4 cations at 2.21 Å, -1.36 e"]}, "layers_of_cations_from_the_top": {"coordination": [5.2, 6.2, 6.2, 5.2], "bond_A": [2.089, 2.144, 2.144, 2.089], "bader_charge_e": [2.62, 2.66, 2.66, 2.62]}, "spacings_between_them_A": [2.417, 2.758, 2.417], "their_changes_from_the_crystal's_percent": [-7.6, 5.4, -7.6], "each_face's_anions_and_any_foreign_ones_inside": {"top": ["2 O on 2 cations at 1.99 Å, -1.24 e", "2 O on 4 cations at 2.24 Å, -1.38 e"], "bottom": ["2 O on 2 cations at 1.99 Å, -1.24 e", "2 O on 4 cations at 2.24 Å, -1.38 e"]}, "cell_A": [[5.13, 0.0, 0.0], [0.84, 5.224, 0.0], [0.0, 0.0, 23.7]], "fractional_positions": {"O": "0.4992 0.5152 0.7042; 0.9992 0.0152 0.7042; 0.9998 0.5155 0.6272; 0.4998 0.0155 0.6272; 0.0043 0.0194 0.5929; 0.5043 0.5194 0.5929; 0.0700 0.5868 0.5168; 0.5700 0.0868 0.5167; 0.0700 0.0868 0.4833; 0.5700 0.5868 0.4833; 0.0043 0.5195 0.4072; 0.5043 0.0195 0.4072; 0.9997 0.0156 0.3728; 0.4997 0.5157 0.3728; 0.9991 0.5153 0.2958; 0.4991 0.0153 0.2958", "Zr": "0.7495 0.2656 0.6602; 0.2495 0.7656 0.6602; 0.7459 0.7647 0.5582; 0.2459 0.2647 0.5582; 0.2458 0.7648 0.4418; 0.7458 0.2648 0.4418; 0.2495 0.2658 0.3398; 0.7495 0.7659 0.3398"}}, "notes_on_the_results": {"doubts": ["This film has left the phase that it was cut from, so its values are those of what it became, and its energy for each area isn't that phase's surface energy. "]}, "run_times": ["a crystal's r²SCAN+rVV10 relaxation in VASP, with steps from PET-MAD, 10 runs (12 to 24 atoms): 274 to 1,537 s each on 16 vCPUs (AMD EPYC, Intel Xeon).", "a search of the faces with the learned potential PET-MAD, 2 runs (24 atoms): 136 to 232 s each on 16 vCPUs (AMD EPYC, Intel Xeon).", "a film's r²SCAN+rVV10 relaxation in VASP, with steps from PET-MAD, 8 runs (24 atoms): 261 to 2,177 s each on 16 vCPUs (AMD EPYC, Intel Xeon).", "relaxations with the learned potential PET-MAD, 2 runs (24 atoms): 27 to 35 s each on 8 vCPUs (AMD EPYC, Intel Xeon).", "a film's single points in VASP, in r²SCAN+rVV10, r²SCAN, PBEsol and the LDA, with Bader's charges by critic2 (24 atoms): 368 s on 16 vCPUs (Intel Xeon).", "a film's one-shot HSE06 single point in VASP, after one in r²SCAN+rVV10 (24 atoms): 236 s on 16 vCPUs (AMD EPYC).", "a film's HSE06 single point in VASP, after one in r²SCAN+rVV10 (24 atoms): 1,643 s on 16 vCPUs (AMD EPYC).", "a crystal's single points in VASP, in r²SCAN+rVV10, r²SCAN, PBEsol and the LDA, with Bader's charges by critic2 (12 atoms): 173 s on 8 vCPUs (AMD EPYC).", "a crystal's one-shot HSE06 single point in VASP, after one in r²SCAN+rVV10, 2 runs (12 atoms): 112 to 197 s each on 8 vCPUs (AMD EPYC).", "a crystal's HSE06 single point in VASP, after one in r²SCAN+rVV10 (12 atoms): 1,066 s on 16 vCPUs (AMD EPYC).", "a crystal's single points in VASP, in r²SCAN+rVV10, r²SCAN, PBEsol and the LDA, with Bader's charges by critic2 (12 atoms): 179 s on 16 vCPUs (AMD EPYC).", "a crystal's HSE06 single point in VASP, after one in r²SCAN+rVV10 (12 atoms): 1,148 s on 32 vCPUs (AMD EPYC).", "a crystal's r²SCAN+rVV10 relaxation in VASP, with steps from PET-MAD, 2 runs (12 atoms): 330 to 446 s each on 8 vCPUs (Intel Xeon)."]}